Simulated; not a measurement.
{"formula": "Ba2Au3InBi4", "space_group": "P-4m2", "property": "optical response and colour of a metal", "method": {"name": "r²SCAN+rVV10", "program": "dft", "known_error": "In our tests on 21 metals, its reflectance near 633 nm missed the measured one by 4 percentage points in the median, but by 19 to 28 in copper, TiN and AuAl₂, and in an earlier test by 38 in VN."}, "notes": ["The spectrum is that of independent particles, without local fields or spin–orbit coupling. The free electrons' damping isn't calculated, but taken as 0.1 eV. The transitions between bands are smeared by 0.1 eV, and their lifetimes, which would smooth peaks and dips, are left out.", "A reflectance is a flat surface's at normal incidence, and the colour is that of its mirror reflection in daylight. They and ε are means over polarisations. The film is free-standing and has that mean ε, and the sunlight is AM1.5G. The sphere is far smaller than the wavelength, and a value for a range is a mean over photon energy.", "r²SCAN+rVV10 puts the filled d bands of Au too high, so any transitions from them begin too low, in a true metal by some tenths of an eV.", "The lowest plasmon is taken as the first energy at which ε₁ rises through zero with an ε₂ under 2, or under 5 if that zero is sharp. The strongest peak of energy loss can lie far higher. Over 8 eV ε₁ often grazes zero, so the plasmon can be many eV wide, and another zero could have counted. Its energy hasn't been tested against measurement."], "values": {"unscreened_plasma_energy_of_free_electrons_eV": 4.19, "least_unscreened_plasma_energy_over_polarisations_eV": 1.16, "polarisation_of_plasmon_and_onset": "across c", "lowest_plasmon_eV": 10.65, "interband_onset_eV": null, "reflectance_percent": {"450 nm": 50, "550 nm": 50, "633 nm": 53, "650 nm": 53}, "permittivity_at_633_nm": {"ε1": 0.67, "ε2": 18}, "interband_ε2": {"0.5 eV": 29, "0.75 eV": 21, "1 eV": 23, "1.25 eV": 22, "1.5 eV": 23, "2 eV": 17, "3 eV": 14, "5 eV": 6.6}, "colour_CIELAB": {"L*": 76, "a*": 2, "b*": 1, "C*": 2}, "sunlight_absorbed_by_an_opaque_piece_percent": 44, "daylight_through_a_10_nm_film_percent": 27, "width_of_hyperbolic_range_eV": 0.43, "absorption_of_a_small_sphere_in_water_um2_per_um3": {"400 to 700 nm": 16, "700 to 1350 nm": 5.4}, "mean_interband_ε2_from_800_to_2500_nm": 23}, "structure": {"cell": {"a": 5.129, "c": 11.314}, "sites": [["Ba", "2g", 0, 0.5, 0.2481], ["Au", "1a", 0, 0, 0], ["Au", "2g", 0, 0.5, 0.62], ["In", "1b", 0.5, 0.5, 0], ["Bi", "1c", 0.5, 0.5, 0.5], ["Bi", "1d", 0, 0, 0.5], ["Bi", "2g", 0, 0.5, 0.8663]], "relaxed_in": "r²SCAN+rVV10", "starting_structure": "a calculated one from the Alexandria database"}, "ground_state": {"method": "r²SCAN+rVV10", "program": "dft", "energy_above_hull_meV_per_atom": 83, "magnetic_order": "none"}, "notes_on_the_results": {"notes": ["The free electrons' plasma energy is 4.19 eV (5.1 across c and 1.2 along c). The plasmon is given for light polarised across c, where the crystal conducts best. That polarisation's ε₁ first rises through zero at 2.46 eV, but with an ε₂ of 14 that is too damped to count as a plasmon. The lowest zero that is sharp, or has little loss, is the plasmon at 10.65 eV.", "For light polarised across c, the ε₂ of the transitions between bands is already over 1 at 0.3 eV, the lowest energy that is looked at, so no onset is given. A clear window, in which it stays under 1 just above the plasmon, is looked for only where the plasmon lies under 5 eV.", "At 633 nm, by axis, ε is −2.5 + 15i across c and 7.0 + 23i along c.", "The absorption of a small sphere of it in water has no strong, clear peak between 0.5 and 5 eV, but rises to 80 μm² per μm³ by 5 eV. The sphere's plasmon needs ε₁ near −3.5 and a small ε₂.", "From 0.3 eV, the lowest energy that is looked at, to 0.73 eV the crystal is hyperbolic: ε₁ is negative for one polarisation and positive for another, and in both larger in size than ε₂. The loss matters least at 0.48 eV, where ε is −93 + 61i across c and 25 + 14i along c. Its upper end is set by the negative ε₁, and just beyond it ε is −30 + 30i across c."]}, "run_times": {"this_property": ["r²SCAN+rVV10 single point with independent-particle optics (10 atoms, 196 k-points, 98-point k-mesh for the optics, 168 bands, k·p interpolation between the k-points): 1.8 min on 4 vCPUs (AMD EPYC)."]}}